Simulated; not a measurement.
{"formula": "AgZr2(PO4)3", "space_group": "R-3c", "property": "shifts of the vibrations at Γ with pressure", "method": {"name": "harmonic modes at Γ, from force constants by perturbation theory in r²SCAN, in cells with 2% less and more volume, with the shape and atoms relaxed", "program": "The DFT code, with our own scripts for the modes and their slopes", "known_error": "In our tests on 14 insulators without moments, half of 62 measured slopes, all under 10 cm⁻¹ per GPa, were met within 0.4, and nine in ten within 1.1."}, "notes": ["A Grüneisen parameter is −d ln ν/d ln V, and a slope is that times the frequency over the bulk modulus, both at zero pressure and 0 K.", "Under 50 cm⁻¹ neither a Grüneisen parameter nor a slope counts as a value, since a small error in the forces can change them much.", "In our tests, two codes' Grüneisen parameters differed by up to 0.15 for lines above 170 cm⁻¹, and mostly by up to 0.4 for those from 90 to 150, and none under 90 was compared. For a line near 90 cm⁻¹ that pressure softens fast, they were −5.9 and −4.4.", "Polar modes are taken at their transverse frequencies.", "The remaining notes are on the crystal's structure and ground state.", "r²SCAN puts Cu's and Ag's filled d levels too high, so such a compound's gap is typically 0.8 to 1.5 eV too narrow, and can close."], "caution": "Some of these results are doubtful; see the notes after them.", "values": {"highest_mode_slope_cm-1_per_GPa": 6.7, "highest_mode_gruneisen_parameter": 0.65, "least_gruneisen_parameter_of_modes_from_50_cm-1": -17.9, "modes": [{"frequency_cm-1": 16, "symmetry": "Eu", "allowed_in": "infrared", "gruneisen_parameter": null, "slope_cm-1_per_GPa": null, "kinetic_energy_and_motion": "Ag 95%"}, {"frequency_cm-1": 23, "symmetry": "Eu", "allowed_in": "infrared", "gruneisen_parameter": null, "slope_cm-1_per_GPa": null, "kinetic_energy_and_motion": "Ag 85%"}, {"frequency_cm-1": 66, "symmetry": "Eg", "allowed_in": "Raman", "gruneisen_parameter": -9.5, "slope_cm-1_per_GPa": -5.3, "kinetic_energy_and_motion": "O 84%; turns PO₄ groups"}, {"frequency_cm-1": 74, "symmetry": "A2g", "allowed_in": "neither Raman nor infrared", "gruneisen_parameter": -17.9, "slope_cm-1_per_GPa": -11.2, "kinetic_energy_and_motion": "O 100%; turns PO₄ groups"}, {"frequency_cm-1": 90, "symmetry": "Eu", "allowed_in": "infrared", "gruneisen_parameter": -7.9, "slope_cm-1_per_GPa": -6.1, "kinetic_energy_and_motion": "O 88%; turns PO₄ groups"}, {"frequency_cm-1": 90, "symmetry": "A1u", "allowed_in": "neither Raman nor infrared", "gruneisen_parameter": 2.8, "slope_cm-1_per_GPa": 2.1, "kinetic_energy_and_motion": "Ag 83%"}, {"frequency_cm-1": 108, "symmetry": "Eg", "allowed_in": "Raman", "gruneisen_parameter": -1.6, "slope_cm-1_per_GPa": -1.5, "kinetic_energy_and_motion": "O 53%, Zr 24%, P 22%; shifts PO₄ groups"}, {"frequency_cm-1": 114, "symmetry": "A2u", "allowed_in": "infrared", "gruneisen_parameter": 4.8, "slope_cm-1_per_GPa": 4.6, "kinetic_energy_and_motion": "Ag 76%"}, {"frequency_cm-1": 124, "symmetry": "A2u", "allowed_in": "infrared", "gruneisen_parameter": -7.5, "slope_cm-1_per_GPa": -7.9, "kinetic_energy_and_motion": "O 100%; turns PO₄ groups"}, {"frequency_cm-1": 126, "symmetry": "A1g", "allowed_in": "Raman", "gruneisen_parameter": -1.2, "slope_cm-1_per_GPa": -1.3, "kinetic_energy_and_motion": "Zr 56%, O 33%"}, {"frequency_cm-1": 136, "symmetry": "Eg", "allowed_in": "Raman", "gruneisen_parameter": -0.8, "slope_cm-1_per_GPa": -1.0, "kinetic_energy_and_motion": "O 77%, Zr 18%; turns PO₄ groups"}, {"frequency_cm-1": 139, "symmetry": "A2g", "allowed_in": "neither Raman nor infrared", "gruneisen_parameter": -0.1, "slope_cm-1_per_GPa": -0.1, "kinetic_energy_and_motion": "O 40%, Zr 35%, P 25%; shifts PO₄ groups"}, {"frequency_cm-1": 151, "symmetry": "Eg", "allowed_in": "Raman", "gruneisen_parameter": 0.4, "slope_cm-1_per_GPa": 0.5, "kinetic_energy_and_motion": "O 48%, Zr 29%, P 23%; shifts PO₄ groups"}, {"frequency_cm-1": 151, "symmetry": "Eu", "allowed_in": "infrared", "gruneisen_parameter": 0.5, "slope_cm-1_per_GPa": 0.6, "kinetic_energy_and_motion": "Zr 47%, O 35%, P 18%"}, {"frequency_cm-1": 153, "symmetry": "A2u", "allowed_in": "infrared", "gruneisen_parameter": 0.9, "slope_cm-1_per_GPa": 1.2, "kinetic_energy_and_motion": "O 65%, P 25%; shifts PO₄ groups"}, {"frequency_cm-1": 159, "symmetry": "A1u", "allowed_in": "neither Raman nor infrared", "gruneisen_parameter": 0.9, "slope_cm-1_per_GPa": 1.2, "kinetic_energy_and_motion": "O 76%; turns PO₄ groups"}, {"frequency_cm-1": 182, "symmetry": "A1g", "allowed_in": "Raman", "gruneisen_parameter": 1.32, "slope_cm-1_per_GPa": 2.0, "kinetic_energy_and_motion": "O 88%; turns PO₄ groups"}, {"frequency_cm-1": 186, "symmetry": "Eu", "allowed_in": "infrared", "gruneisen_parameter": -1.93, "slope_cm-1_per_GPa": -3.1, "kinetic_energy_and_motion": "O 93%; turns PO₄ groups"}, {"frequency_cm-1": 188, "symmetry": "Eg", "allowed_in": "Raman", "gruneisen_parameter": -0.45, "slope_cm-1_per_GPa": -0.7, "kinetic_energy_and_motion": "O 93%; turns PO₄ groups"}, {"frequency_cm-1": 191, "symmetry": "A2g", "allowed_in": "neither Raman nor infrared", "gruneisen_parameter": -0.3, "slope_cm-1_per_GPa": -0.5, "kinetic_energy_and_motion": "O 85%"}, {"frequency_cm-1": 226, "symmetry": "A2u", "allowed_in": "infrared", "gruneisen_parameter": -0.96, "slope_cm-1_per_GPa": -1.8, "kinetic_energy_and_motion": "O 78%, Zr 19%; turns PO₄ groups"}, {"frequency_cm-1": 228, "symmetry": "Eu", "allowed_in": "infrared", "gruneisen_parameter": 0.16, "slope_cm-1_per_GPa": 0.3, "kinetic_energy_and_motion": "O 90%; turns PO₄ groups"}, {"frequency_cm-1": 229, "symmetry": "A2g", "allowed_in": "neither Raman nor infrared", "gruneisen_parameter": 0.54, "slope_cm-1_per_GPa": 1.1, "kinetic_energy_and_motion": "Zr 58%, O 39%"}, {"frequency_cm-1": 240, "symmetry": "Eu", "allowed_in": "infrared", "gruneisen_parameter": 0.56, "slope_cm-1_per_GPa": 1.1, "kinetic_energy_and_motion": "Zr 49%, O 47%"}, {"frequency_cm-1": 256, "symmetry": "Eg", "allowed_in": "Raman", "gruneisen_parameter": 0.68, "slope_cm-1_per_GPa": 1.5, "kinetic_energy_and_motion": "O 54%, Zr 42%"}, {"frequency_cm-1": 259, "symmetry": "A1u", "allowed_in": "neither Raman nor infrared", "gruneisen_parameter": 0.14, "slope_cm-1_per_GPa": 0.3, "kinetic_energy_and_motion": "O 55%, Zr 37%"}, {"frequency_cm-1": 285, "symmetry": "Eg", "allowed_in": "Raman", "gruneisen_parameter": 0.76, "slope_cm-1_per_GPa": 1.8, "kinetic_energy_and_motion": "O 58%, Zr 33%"}, {"frequency_cm-1": 285, "symmetry": "Eu", "allowed_in": "infrared", "gruneisen_parameter": 1.65, "slope_cm-1_per_GPa": 4.0, "kinetic_energy_and_motion": "O 85%; shifts PO₄ groups"}, {"frequency_cm-1": 288, "symmetry": "A1g", "allowed_in": "Raman", "gruneisen_parameter": 0.84, "slope_cm-1_per_GPa": 2.1, "kinetic_energy_and_motion": "O 65%, Zr 31%"}, {"frequency_cm-1": 297, "symmetry": "A1u", "allowed_in": "neither Raman nor infrared", "gruneisen_parameter": 0.32, "slope_cm-1_per_GPa": 0.8, "kinetic_energy_and_motion": "O 48%, Zr 41%"}, {"frequency_cm-1": 297, "symmetry": "Eu", "allowed_in": "infrared", "gruneisen_parameter": 1.11, "slope_cm-1_per_GPa": 2.8, "kinetic_energy_and_motion": "O 59%, Zr 37%"}, {"frequency_cm-1": 305, "symmetry": "A2u", "allowed_in": "infrared", "gruneisen_parameter": 1.98, "slope_cm-1_per_GPa": 5.2, "kinetic_energy_and_motion": "O 70%, Zr 29%; stretches Zr–O"}, {"frequency_cm-1": 317, "symmetry": "Eg", "allowed_in": "Raman", "gruneisen_parameter": 1.96, "slope_cm-1_per_GPa": 5.3, "kinetic_energy_and_motion": "O 70%, Zr 22%; shifts PO₄ groups"}, {"frequency_cm-1": 363, "symmetry": "A2g", "allowed_in": "neither Raman nor infrared", "gruneisen_parameter": 1.36, "slope_cm-1_per_GPa": 4.2, "kinetic_energy_and_motion": "O 81%, P 19%; shifts PO₄ groups"}, {"frequency_cm-1": 375, "symmetry": "Eu", "allowed_in": "infrared", "gruneisen_parameter": -0.08, "slope_cm-1_per_GPa": -0.3, "kinetic_energy_and_motion": "O 99%; bends PO₄ groups"}, {"frequency_cm-1": 404, "symmetry": "Eg", "allowed_in": "Raman", "gruneisen_parameter": -0.02, "slope_cm-1_per_GPa": -0.1, "kinetic_energy_and_motion": "O 94%; bends PO₄ groups"}, {"frequency_cm-1": 408, "symmetry": "Eu", "allowed_in": "infrared", "gruneisen_parameter": 0.67, "slope_cm-1_per_GPa": 2.3, "kinetic_energy_and_motion": "O 98%; bends PO₄ groups"}, {"frequency_cm-1": 416, "symmetry": "A1g", "allowed_in": "Raman", "gruneisen_parameter": 0.14, "slope_cm-1_per_GPa": 0.5, "kinetic_energy_and_motion": "O 96%; bends PO₄ groups"}, {"frequency_cm-1": 420, "symmetry": "A1u", "allowed_in": "neither Raman nor infrared", "gruneisen_parameter": 0.22, "slope_cm-1_per_GPa": 0.8, "kinetic_energy_and_motion": "O 95%; bends PO₄ groups"}, {"frequency_cm-1": 425, "symmetry": "Eg", "allowed_in": "Raman", "gruneisen_parameter": 0.64, "slope_cm-1_per_GPa": 2.3, "kinetic_energy_and_motion": "O 99%; bends PO₄ groups"}, {"frequency_cm-1": 428, "symmetry": "A1g", "allowed_in": "Raman", "gruneisen_parameter": 0.76, "slope_cm-1_per_GPa": 2.8, "kinetic_energy_and_motion": "O 97%; bends PO₄ groups"}, {"frequency_cm-1": 435, "symmetry": "A1u", "allowed_in": "neither Raman nor infrared", "gruneisen_parameter": 0.9, "slope_cm-1_per_GPa": 3.3, "kinetic_energy_and_motion": "O 92%; bends PO₄ groups"}, {"frequency_cm-1": 546, "symmetry": "Eu", "allowed_in": "infrared", "gruneisen_parameter": 0.25, "slope_cm-1_per_GPa": 1.1, "kinetic_energy_and_motion": "O 58%, P 40%; bends PO₄ groups"}, {"frequency_cm-1": 549, "symmetry": "Eg", "allowed_in": "Raman", "gruneisen_parameter": 0.17, "slope_cm-1_per_GPa": 0.8, "kinetic_energy_and_motion": "O 58%, P 42%; bends PO₄ groups"}, {"frequency_cm-1": 552, "symmetry": "A2u", "allowed_in": "infrared", "gruneisen_parameter": 0.42, "slope_cm-1_per_GPa": 2.0, "kinetic_energy_and_motion": "O 54%, P 39%; bends PO₄ groups"}, {"frequency_cm-1": 557, "symmetry": "A2g", "allowed_in": "neither Raman nor infrared", "gruneisen_parameter": 0.28, "slope_cm-1_per_GPa": 1.3, "kinetic_energy_and_motion": "O 59%, P 40%; bends PO₄ groups"}, {"frequency_cm-1": 563, "symmetry": "Eu", "allowed_in": "infrared", "gruneisen_parameter": 0.26, "slope_cm-1_per_GPa": 1.2, "kinetic_energy_and_motion": "O 57%, P 39%; bends PO₄ groups"}, {"frequency_cm-1": 569, "symmetry": "A1u", "allowed_in": "neither Raman nor infrared", "gruneisen_parameter": 0.14, "slope_cm-1_per_GPa": 0.7, "kinetic_energy_and_motion": "O 59%, P 41%; bends PO₄ groups"}, {"frequency_cm-1": 579, "symmetry": "Eg", "allowed_in": "Raman", "gruneisen_parameter": 0.32, "slope_cm-1_per_GPa": 1.6, "kinetic_energy_and_motion": "O 64%, P 30%; bends PO₄ groups"}, {"frequency_cm-1": 584, "symmetry": "A1g", "allowed_in": "Raman", "gruneisen_parameter": 0.32, "slope_cm-1_per_GPa": 1.6, "kinetic_energy_and_motion": "O 61%, P 31%; bends PO₄ groups"}, {"frequency_cm-1": 626, "symmetry": "A2u", "allowed_in": "infrared", "gruneisen_parameter": 0.5, "slope_cm-1_per_GPa": 2.6, "kinetic_energy_and_motion": "O 59%, P 40%; bends PO₄ groups"}, {"frequency_cm-1": 628, "symmetry": "Eg", "allowed_in": "Raman", "gruneisen_parameter": 0.6, "slope_cm-1_per_GPa": 3.2, "kinetic_energy_and_motion": "O 64%, P 33%; bends PO₄ groups"}, {"frequency_cm-1": 642, "symmetry": "Eu", "allowed_in": "infrared", "gruneisen_parameter": 0.64, "slope_cm-1_per_GPa": 3.5, "kinetic_energy_and_motion": "O 67%, P 29%; bends PO₄ groups"}, {"frequency_cm-1": 658, "symmetry": "A2g", "allowed_in": "neither Raman nor infrared", "gruneisen_parameter": 0.75, "slope_cm-1_per_GPa": 4.2, "kinetic_energy_and_motion": "O 70%, P 25%; bends PO₄ groups"}, {"frequency_cm-1": 1000, "symmetry": "Eg", "allowed_in": "Raman", "gruneisen_parameter": 0.99, "slope_cm-1_per_GPa": 8.4, "kinetic_energy_and_motion": "O 60%, P 40%; stretches P–O antisymmetrically"}, {"frequency_cm-1": 1000, "symmetry": "Eu", "allowed_in": "infrared", "gruneisen_parameter": 0.93, "slope_cm-1_per_GPa": 7.9, "kinetic_energy_and_motion": "O 60%, P 40%; stretches P–O antisymmetrically"}, {"frequency_cm-1": 1007, "symmetry": "Eu", "allowed_in": "infrared", "gruneisen_parameter": 0.94, "slope_cm-1_per_GPa": 8.1, "kinetic_energy_and_motion": "O 65%, P 35%; stretches P–O antisymmetrically"}, {"frequency_cm-1": 1011, "symmetry": "Eg", "allowed_in": "Raman", "gruneisen_parameter": 0.88, "slope_cm-1_per_GPa": 7.6, "kinetic_energy_and_motion": "O 64%, P 36%; stretches P–O antisymmetrically"}, {"frequency_cm-1": 1018, "symmetry": "A2u", "allowed_in": "infrared", "gruneisen_parameter": 0.87, "slope_cm-1_per_GPa": 7.5, "kinetic_energy_and_motion": "O 62%, P 38%; stretches P–O antisymmetrically"}, {"frequency_cm-1": 1026, "symmetry": "Eu", "allowed_in": "infrared", "gruneisen_parameter": 0.82, "slope_cm-1_per_GPa": 7.2, "kinetic_energy_and_motion": "O 64%, P 36%; stretches P–O antisymmetrically"}, {"frequency_cm-1": 1026, "symmetry": "Eg", "allowed_in": "Raman", "gruneisen_parameter": 0.84, "slope_cm-1_per_GPa": 7.3, "kinetic_energy_and_motion": "O 65%, P 35%; stretches P–O antisymmetrically"}, {"frequency_cm-1": 1032, "symmetry": "A1g", "allowed_in": "Raman", "gruneisen_parameter": 0.87, "slope_cm-1_per_GPa": 7.6, "kinetic_energy_and_motion": "O 60%, P 40%; stretches P–O antisymmetrically"}, {"frequency_cm-1": 1040, "symmetry": "A2g", "allowed_in": "neither Raman nor infrared", "gruneisen_parameter": 1.0, "slope_cm-1_per_GPa": 8.9, "kinetic_energy_and_motion": "O 60%, P 40%; stretches P–O antisymmetrically"}, {"frequency_cm-1": 1052, "symmetry": "A1u", "allowed_in": "neither Raman nor infrared", "gruneisen_parameter": 0.77, "slope_cm-1_per_GPa": 6.9, "kinetic_energy_and_motion": "O 98%; stretches P–O symmetrically"}, {"frequency_cm-1": 1055, "symmetry": "Eu", "allowed_in": "infrared", "gruneisen_parameter": 0.71, "slope_cm-1_per_GPa": 6.4, "kinetic_energy_and_motion": "O 95%; stretches P–O"}, {"frequency_cm-1": 1055, "symmetry": "Eg", "allowed_in": "Raman", "gruneisen_parameter": 0.72, "slope_cm-1_per_GPa": 6.5, "kinetic_energy_and_motion": "O 94%; stretches P–O"}, {"frequency_cm-1": 1077, "symmetry": "A1g", "allowed_in": "Raman", "gruneisen_parameter": 0.71, "slope_cm-1_per_GPa": 6.5, "kinetic_energy_and_motion": "O 100%; stretches P–O symmetrically"}, {"frequency_cm-1": 1185, "symmetry": "A2u", "allowed_in": "infrared", "gruneisen_parameter": 0.73, "slope_cm-1_per_GPa": 7.3, "kinetic_energy_and_motion": "O 68%, P 32%; stretches P–O antisymmetrically"}, {"frequency_cm-1": 1199, "symmetry": "A1u", "allowed_in": "neither Raman nor infrared", "gruneisen_parameter": 0.61, "slope_cm-1_per_GPa": 6.2, "kinetic_energy_and_motion": "O 67%, P 33%; stretches P–O antisymmetrically"}, {"frequency_cm-1": 1209, "symmetry": "A2g", "allowed_in": "neither Raman nor infrared", "gruneisen_parameter": 0.65, "slope_cm-1_per_GPa": 6.7, "kinetic_energy_and_motion": "O 66%, P 34%; stretches P–O antisymmetrically"}], "bulk_modulus_GPa": 117, "percent_change_of_axes_for_1_percent_of_volume": {"a": 0.26, "c": 0.48}}, "structure": {"cell": {"a": 8.877, "c": 22.802}, "sites": [["Ag", "6b", 0, 0, 0], ["Zr", "12c", 0, 0, 0.1449], ["P", "18e", 0.2896, 0, 0.25], ["O", "36f", 0.0156, 0.1992, 0.1951], ["O", "36f", 0.0248, 0.1957, 0.9127]], "relaxed_in": "r²SCAN", "starting_structure": "a calculated one from the Materials Cloud three-dimensional crystals database, as copied in the data set Massive Atomic Diversity"}, "ground_state": {"method": "r²SCAN", "program": "dft", "energy_above_hull_meV_per_atom": 0, "magnetic_order": "none"}, "notes_on_the_results": {"notes": ["The line at 16 cm⁻¹ would turn imaginary within the range of volume, so its slope holds only close to the relaxed crystal.", "The lowest frequency is too near zero to tell whether the crystal would distort, since for such a vibration a real one under 20 cm⁻¹ can't be told from an imaginary one.", "A separate calculation of its harmonic spectrum, by frozen waves, found no imaginary mode at its own wavevectors."]}, "run_times": {"this_property": ["r²SCAN relaxation in a fixed cell, 5 runs (36 atoms, 108 k-points): from 21 s (3 steps) to 37 s (7 steps) on 16 vCPUs (AMD EPYC), summing to 2.3 min.", "r²SCAN DFPT Γ-point phonons with their ground state, 3 runs (36 atoms, 25 k-points): 57 s to 2.7 min each on 16 vCPUs, summing to 5.4 min.", "Together these used 2.1 vCPU-hours."]}}